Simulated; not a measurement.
{"formula": "Mo15Se19", "space_group": "R-3c", "property": "vacancy", "of": {"defect": "Se vacancy", "site": ["Se", "12c", 0, 0, 0.0539], "charge": 0}, "method": {"name": "r²SCAN supercell, relaxed in a fixed cell", "program": "dft", "known_error": "In 25 pure metals the vacancy's energy was 0.3 eV from the measured one on average and up to 1.1 eV off; no alloy or metallic compound was checked, and of magnetic compounds only two oxides, whose O vacancies were 0.3 and 0.9 eV too high."}, "notes": ["It is in a supercell of 68 atoms that repeats every 9.6 Å.", "In the compound the chemical potential of Se is at most its element's, and wherever it is lower, the vacancy costs less by as much.", "An element's sites are numbered in the order in which the structure lists them."], "structure": {"cell": {"a": 9.647, "c": 59.134}, "sites": [["Mo", "18e", 0.1592, 0, 0.25], ["Mo", "36f", 0.0114, 0.164, 0.7113], ["Mo", "36f", 0.0192, 0.1671, 0.9803], ["Se", "12c", 0, 0, 0.0539], ["Se", "12c", 0, 0, 0.1772], ["Se", "18e", 0.6904, 0, 0.25], ["Se", "36f", 0.0083, 0.3744, 0.6825], ["Se", "36f", 0.01, 0.37, 0.9517]], "relaxed_in": "r²SCAN", "starting_structure": "a measured one from the Crystallography Open Database"}, "values": {"formation_energy_with_its_atom_put_in_its_element_eV": 2.52, "the_same_with_no_atom_moved_eV": 2.77, "element_as": "trigonal Se (space group P3_121)", "change_of_net_moment_muB": 0.0}, "ground_state": {"method": "r²SCAN", "program": "dft", "energy_above_hull_meV_per_atom": 49, "magnetic_order": "none"}, "notes_on_the_results": {"notes": ["Of the sites that DFT relaxed, the cheapest is Se1.", "Relaxing moves the nearest atoms: 3 Mo by 0.11 Å outwards.", "A learned potential (PET-OMat) gave DFT its first guesses, and found no other low minimum by pushing the atoms around this vacancy. Also relaxed: Se5, 0.01 eV higher (its largest move is Mo's 0.31 Å); Se2, 0.13 eV higher (its largest move is Mo's 0.13 Å); Se4, 0.20 eV higher (its largest move is Mo's 0.20 Å); Se3, 0.24 eV higher. Part of that comparison is only on the relaxation's coarser k-points."]}, "run_times": {"this_property": ["The learned potential PET-OMat, relaxations of a supercell with a vacancy (67 atoms, 5 defect positions): 71 s on 16 vCPUs (AMD EPYC).", "r²SCAN relaxation in a fixed cell, 8 runs (16 k-points): from 46 s (68 atoms, 5 steps) to 8.4 min (67 atoms, 13 steps) on 16 vCPUs, summing to 32 min.", "r²SCAN single point, 24 runs: from 45 s (68 atoms, 16 k-points) to 16 min (67 atoms, 100 k-points, spin-polarised) on 16 vCPUs, summing to 1.9 h.", "Together these used 39 vCPU-hours.", "Its runs, timed or not, include those on the perfect crystal, but not any shared ones behind its element's energy."]}}